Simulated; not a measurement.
{"formula": "VWO4", "space_group": "Pna2_1", "property": "effective masses", "method": {"name": "r²SCAN+U without spin–orbit coupling or phonons, as the bare bands' conductivity masses, averaged over each edge's carriers at 300 K", "program": "The DFT code and BoltzTraP2 26.3.1", "known_error": "We have no test on magnets, whose masses depend strongly on the functional and the U."}, "notes": ["A carrier's mass is the harmonic mean over directions.", "The distance to the next band is the least at one k-point, among the states within 0.1 eV of the edge.", "A density-of-states mass is that of one band with both spins which would hold as many carriers.", "Spin–orbit coupling on its heavy atoms can change the masses markedly.", "The moments are held in their order, which a real crystal may have lost at 300 K. Another order, even of nearly the same energy, can halve or double a heavy mass.", "These masses can depend strongly on the U, and with the same U two codes differed by a quarter in one of our tests. Real carriers in such a crystal may hop as small polarons, which are left out.", "Coordinates of k are in the reciprocal axes of the conventional cell.", "The remaining notes are on the crystal's structure and ground state.", "The gap in r²SCAN+U may be too narrow, but a U on Mo or W can also open a gap in a crystal that is really a metal.", "The magnetic orders were compared without spin–orbit coupling, which is strong on W, and can change which is lowest.", "r²SCAN+U can choose the wrong magnetic order, or give one to a crystal that really has none."], "caution": "Some of these results are doubtful; see the notes after them.", "structure": {"cell": {"a": 4.9, "b": 11.558, "c": 4.509}, "sites": [["V", "4a", 0.2492, 0.1865, 0], ["W", "4a", 0.2469, 0.9278, 0.0039], ["O", "4a", 0.072, 0.0585, 0.7689], ["O", "4a", 0.077, 0.3131, 0.759], ["O", "4a", 0.0796, 0.5571, 0.7312], ["O", "4a", 0.0883, 0.8173, 0.7508]], "relaxed_in": "r²SCAN+U (U = 1 eV on V and 3 eV on W)", "starting_structure": "a calculated one from the Materials Project"}, "values": {"electron_mass_mₑ": 1.9, "electron_masses_by_direction_mₑ": {"along c": 1.3, "along a": 1.4, "along b": 7.2}, "electron_density_of_states_mass_mₑ": 2.0, "effective_density_of_conduction_states_at_300_K_per_cm3": 7.3e+19, "conduction_bottom_at": "near k = (0.21, 0, 0)", "distance_to_the_next_conduction_band_of_its_spin_eV": 0.0, "distance_to_the_conduction_bottom_of_the_other_spin_eV": 0.74, "hole_mass_mₑ": 1.5, "hole_masses_by_direction_mₑ": {"along c": 0.81, "along b": 2.3, "along a": 3.3}, "hole_density_of_states_mass_mₑ": 1.2, "effective_density_of_valence_states_at_300_K_per_cm3": 3.3e+19, "valence_top_at": "Γ", "distance_to_the_next_valence_band_of_its_spin_eV": 0.05, "distance_to_the_valence_top_of_the_other_spin_eV": 2.78}, "ground_state": {"method": "r²SCAN+U", "program": "dft", "energy_above_hull_meV_per_atom": 48, "magnetic_order": "ferromagnetic"}, "notes_on_the_results": {"notes": ["The real crystal may be a metal, without these band edges.", "The remaining notes are on the crystal's structure and ground state.", "The crystal's structure is within 0.1 Å of space group Pbcn.", "The crystal's relaxation began in space group P1 with 24 atoms in the primitive cell, and ended within 0.03 Å of the higher symmetry of space group Pna2_1.", "The crystal lies 48 meV per atom above another structure of this formula, one built by analogy with a form of CrWO₄, in space group Cmmm."]}, "run_times": {"this_property": ["r²SCAN+U single point with band energies, 6 runs (24 atoms, 144 k-points, spin-polarised): from 42 s (bands at 14 k-points) to 3.1 min (bands at 320 k-points) on 16 vCPUs (AMD EPYC), summing to 11 min.", "BoltzTraP2, band interpolation and Boltzmann transport (24 atoms, 8 bands, 595 irreducible k-points): 22 s on 4 vCPUs (AMD EPYC).", "Together these used 2.9 vCPU-hours."]}}